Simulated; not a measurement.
{"conductor": "Rh (fcc)", "boundary": "Σ5 (310)[001] symmetric tilt boundary", "disorientation_deg": 36.9, "guest": "Ta", "series": ["The resistance that guests add to the Σ5 (310)[001] symmetric tilt boundary of Rh (fcc)", "The resistance that Ta adds to conductors' grain boundaries"], "method": "Landauer transmission at zero bias between two semi-infinite perfect crystals, from plane-wave PAW DFT in our DFT code, in r²SCAN, PBEsol and LAK (the meta-GGA of Lebeda, Aschebrock and Kümmel), all on one structure. The junction's potential comes from a slab of 80 atoms, with about 15 Å or more of each crystal, k-points that span 38 Å or more, a Gaussian smearing of 0.1 eV and no search for lower electronic states. Each crystal's potential comes from a bulk run of its own. The plane waves fade out smoothly around 450 eV in r²SCAN, 360 eV in PBEsol and 570 eV in LAK. The conductance per area, G, is averaged over the electrons' energies at 300 K, with the atoms at rest, and is summed over 589 inequivalent k-points in r²SCAN, which the program refined. With G₁ and G₂ the perfect crystals' ballistic conductances, the specific resistance is 1/G − (1/G₁ + 1/G₂)/2, a formula that takes the arriving electrons' directions to be randomised. 1 fΩ m² is 10⁻¹⁵ Ω m². Those sizes and methods are of the cell with 4.38 guests per nm². The clean boundary has the same cutoffs, in its own repeat.", "structure_found_by": "The clean boundary is flat, ordered and at 0 K. 3,467 trials on interatomic potentials, ranked by the learned potential PET-MAD, proposed its forms. r²SCAN relaxed the best in a periodic bicrystal, whose boundaries are about 12 Å apart, and this is the lowest that ended soundly, or the simplest that ties with it. It was then set between two perfect crystals at r²SCAN's lattice, which were held at the offset of that bicrystal's grains, and r²SCAN relaxed the 18 Å between them again, in a slab with about 7 Å or more of each. At 1.09 guests per nm², a learned potential proposed the guest's sites, r²SCAN relaxed 6 of them, and the lowest sound one was taken. Each denser cell starts from that site in a smaller repeat, with no new search, so it needn't be the lowest form at its coverage, and whether it would form wasn't calculated. Every cell was relaxed as a bicrystal with guests at one of its two boundaries, whose grains could part and slide, and then between perfect crystals as the clean one was. The guests are an ordered array, and not a random one. The dilute guest had no moment over 0.1 μB, so no cell has spin.", "tests": "On 15 ordered grain boundaries in 11 conductors, 25 Å of each crystal in the slab changed the resistance by at most 0.5%. Relaxing a region about 10 Å thicker around each of those boundaries changed its resistance by at most 2%. As a second code, SIESTA with TBtrans repeated 200 of our smaller ordered boundaries in PBEsol, on the same structures and by the same formula. Of those, 95 had a guest, and 183 were drawn at random. It gave no result on 2 more. Our DFT code's whole resistance differed from SIESTA's by a median 1.3%, and by at most 20%. In seven null tests, in which the guest was the host's own atom in a shaken supercell, the resistance came within 1.5% of the clean boundary's, and our margin for a real change is twice that. Without the refined run, what the guests add in the main method moved by a median 0.2% of the clean boundary's resistance, and by at most 3%, in 51 cells of 19 cases. A null test at copper's coherent twin was then 3.6% off, so without that run the margin is 7% at a boundary that reflects under a tenth.", "lab_check": "We found no usable measurement of what a known amount of an impurity adds to a boundary's resistance. On elemental metals' clean boundaries this method missed its lab check, as in earlier studies, since real polycrystals resisted up to several times as much.", "the_dilute_site": {"about": "In r²SCAN, PBEsol and RPBE, on r²SCAN's structures, scaled to each method's lattice, at a fixed length and at 0 K. A negative energy favours the boundary over the guest's lowest site in the bulk. In 20 tests, twice the area moved such an energy by about 0.04 eV on average (3 to 6% of the mean size), and by 0.2 eV at most. The lab check above isn't of these energies.", "sort": "in place of Rh", "distance_from_the_boundary's_plane_A": 3.4, "segregation_energy_eV": {"r²SCAN": -0.23, "PBEsol": -0.22, "RPBE": -0.2}}, "by_coverage": [{"guests_per_nm2": 1.09, "guests'_spacing_along_their_rows_and_between_those_A": [9.7, 9.5], "doubts": ["Some of these results are doubtful; see the notes after them."], "results": {"r²SCAN": {"specific_resistance_fOhm_m2": 0.56, "conductance_per_fOhm_m2": 1.017, "perfect_crystal's_ballistic_conductance_per_fOhm_m2": 2.36, "percent_of_channels_reflected": 57.0, "program's_estimate_of_the_k_sum's_error_in_the_conductance_percent": 0.9}, "PBEsol": {"specific_resistance_fOhm_m2": 0.578, "conductance_per_fOhm_m2": 0.9968, "perfect_crystal's_ballistic_conductance_per_fOhm_m2": 2.35, "percent_of_channels_reflected": 57.6, "program's_estimate_of_the_k_sum's_error_in_the_conductance_percent": 0.9}, "LAK": {"specific_resistance_fOhm_m2": 0.542, "conductance_per_fOhm_m2": 1.04, "perfect_crystal's_ballistic_conductance_per_fOhm_m2": 2.38, "percent_of_channels_reflected": 56.3, "program's_estimate_of_the_k_sum's_error_in_the_conductance_percent": 0.9}}, "clean_boundary's_specific_resistance_fOhm_m2": {"r²SCAN": 0.525, "PBEsol": 0.543, "LAK": 0.502}, "added_resistance_fOhm_m2": {"r²SCAN": 0.036, "PBEsol": 0.035, "LAK": 0.039}, "added_as_percent_of_the_clean": {"r²SCAN": 7, "PBEsol": 6, "LAK": 8}, "agreement": "All 3 methods with a value have it raise the resistance, by 6% to 8%.", "in_r²SCAN": {"guest's_neighbours_within_1.25_times_its_shortest_bonds_A": {"Rh": [2.63, 2.63, 2.67, 2.68, 2.68, 2.71, 2.71, 2.71, 2.72, 2.73, 2.73, 2.75]}, "widening_over_the_clean_boundary_A": 0.02, "grains'_slide_from_the_start_A": 0.01, "largest_change_in_a_distance_under_3.5_A_from_the_start_A": 0.02, "guest's_Bader_charge_e": 1.64}, "notes_on_the_results": {"doubts": ["In r²SCAN and PBEsol and LAK this cell or the clean one lacks the second, refined self-consistent run, so their difference is less sure.", "In the transmission's longer slab r²SCAN leaves a force of 0.11 eV/Å on a relaxed atom."]}}, {"guests_per_nm2": 4.38, "guests'_spacing_along_their_rows_and_between_those_A": [3.8, 6.0], "doubts": ["Some of these results are doubtful; see the notes after them."], "results": {"r²SCAN": {"specific_resistance_fOhm_m2": 0.679, "conductance_per_fOhm_m2": 0.9078, "perfect_crystal's_ballistic_conductance_per_fOhm_m2": 2.36, "percent_of_channels_reflected": 61.6, "program's_estimate_of_the_k_sum's_error_in_the_conductance_percent": 0.8}, "PBEsol": {"specific_resistance_fOhm_m2": 0.693, "conductance_per_fOhm_m2": 0.894, "perfect_crystal's_ballistic_conductance_per_fOhm_m2": 2.35, "percent_of_channels_reflected": 61.9, "program's_estimate_of_the_k_sum's_error_in_the_conductance_percent": 0.8}, "LAK": {"specific_resistance_fOhm_m2": 0.662, "conductance_per_fOhm_m2": 0.9244, "perfect_crystal's_ballistic_conductance_per_fOhm_m2": 2.38, "percent_of_channels_reflected": 61.2, "program's_estimate_of_the_k_sum's_error_in_the_conductance_percent": 0.8}}, "clean_boundary's_specific_resistance_fOhm_m2": {"r²SCAN": 0.525, "PBEsol": 0.543, "LAK": 0.502}, "added_resistance_fOhm_m2": {"r²SCAN": 0.154, "PBEsol": 0.15, "LAK": 0.16}, "added_as_percent_of_the_clean": {"r²SCAN": 29, "PBEsol": 28, "LAK": 32}, "agreement": "All 3 methods with a value have it raise the resistance, by 28% to 32%.", "in_r²SCAN": {"guest's_neighbours_within_1.25_times_its_shortest_bonds_A": {"Rh": [2.64, 2.64, 2.68, 2.68, 2.68, 2.7, 2.71, 2.71, 2.73, 2.74, 2.74, 2.75]}, "widening_over_the_clean_boundary_A": 0.09, "grains'_slide_from_the_start_A": 0.02, "largest_change_in_a_distance_under_3.5_A_from_the_start_A": 0.08, "guest's_Bader_charge_e": 1.64}, "notes_on_the_results": {"doubts": ["In r²SCAN and PBEsol and LAK this cell or the clean one lacks the second, refined self-consistent run, so their difference is less sure.", "In the transmission's longer slab r²SCAN leaves a force of 0.12 eV/Å on a relaxed atom."]}}], "the_boundary": {"about": "In r²SCAN, for the clean boundary in the periodic bicrystal. A bond joins atoms within 3.24 Å. An atom is disturbed if its neighbours lie, as a root mean square, over a tenth of the shortest bond from their places in either grain.", "lattice_constants_A": [3.801, 3.801, 3.801], "energy_J_m2": 1.458, "excess_volume_A3_per_A2": 0.35, "repeat's_area_A2": 22.8, "the_boundary's_plane_is": "a glide plane", "disturbed_atoms_per_nm2": 35.0, "net_bonds_missing_per_nm2": 26.3, "shortest_distances_A": {"bicrystal": {"Rh–Rh": 2.45}, "bulk": {"Rh–Rh": 2.69}}}, "structure_at_4.38_guests_per_nm2": {"guest's_place_among_the_atoms_between_counted_from_0": 9, "repeat_in_the_plane_A": [[3.8006, 0.0, 0.0], [0.0, 6.0093, 0.0]], "lower_crystal": {"fills_the_heights_below_A": 2.584, "vectors_A": [[-3.8006, 0.0, 0.0], [0.0, -6.0093, 0.0], [1.9003, -1.8028, 0.6009]], "atoms_A": [["Rh", -0.001, 4.511, 5.889]]}, "atoms_between_A": [["Rh", 1.899, 1.506, 2.903], ["Rh", -0.001, 5.715, 3.475], ["Rh", 1.899, 3.906, 4.093], ["Rh", -0.001, 2.087, 4.67], ["Rh", 1.899, 0.293, 5.297], ["Rh", -0.001, 4.476, 5.895], ["Rh", 1.899, 2.689, 6.51], ["Rh", -0.001, 0.93, 7.118], ["Rh", 1.899, 5.114, 7.684], ["Ta", -0.001, 3.312, 8.383], ["Rh", 1.899, 1.518, 8.963], ["Rh", -0.001, 5.717, 9.56], ["Rh", 1.899, 3.946, 10.095], ["Rh", -0.001, 2.159, 10.862], ["Rh", 1.899, 0.246, 11.259], ["Rh", 1.899, 3.211, 12.453], ["Rh", -0.001, 5.114, 12.83], ["Rh", 1.899, 0.892, 13.616], ["Rh", -0.001, 2.7, 14.124], ["Rh", 1.899, 4.502, 14.704], ["Rh", -0.001, 0.302, 15.333], ["Rh", 1.899, 2.108, 15.96], ["Rh", -0.001, 3.9, 16.537], ["Rh", 1.899, 5.702, 17.122], ["Rh", -0.001, 1.489, 17.741], ["Rh", 1.899, 3.304, 18.342], ["Rh", -0.001, 5.097, 18.936], ["Rh", 1.899, 0.895, 19.537], ["Rh", -0.001, 2.696, 20.139], ["Rh", 1.899, 4.499, 20.734]], "upper_crystal": {"fills_the_heights_above_A": 21.04, "vectors_A": [[3.8006, 0.0, 0.0], [0.0, 6.0093, 0.0], [-1.9003, 1.8028, 0.6009]], "atoms_A": [["Rh", -0.001, 1.496, 17.735]]}}, "run_times": ["r²SCAN relaxation between two leads, in our DFT code (54 atoms): 8 s on one H200.", "r²SCAN relaxation of a bicrystal and its third vector, in our DFT code (152 atoms): 30 s on one H100.", "r²SCAN relaxation of a bicrystal and its third vector, in our DFT code (152 atoms): 262 s on 32 vCPUs (Intel Xeon).", "r²SCAN relaxation between two leads, in our DFT code, 2 runs (54 to 216 atoms): 12 to 25 s each on one H100.", "r²SCAN transmission in our DFT code, 3 runs (80 to 320 atoms): 40 to 400 s each on one H100.", "PBEsol transmission in our DFT code, 2 runs (80 to 320 atoms): 65 to 396 s each on one H100.", "LAK transmission in our DFT code, 3 runs (80 to 320 atoms): 40 to 373 s each on one H100.", "PBEsol transmission in our DFT code (80 atoms): 312 s on 32 vCPUs (AMD EPYC).", "r²SCAN relaxation of a bicrystal and its third vector, in our DFT code, 2 runs (38 atoms): 18 to 127 s each on 16 vCPUs (AMD EPYC, Intel Xeon)."]}